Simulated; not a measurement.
{"formula": "MgScAlO4", "space_group": "R3m", "property": "spin–orbit splittings at the band edges", "method": {"name": "r²SCAN with spin–orbit coupling", "program": "dft", "known_error": "In our tests on 11 semiconductors with no atom heavier than tellurium, r²SCAN's split-off energies were typically 5% under the measured ones (in Carrier and Wei, arXiv:cond-mat/0403409), while its gaps are usually too narrow, and its spin splittings have had only one test against measurement (Sakano et al., arXiv:1205.3005)."}, "notes": ["The bands, and so the gap, were made self-consistent with spin–orbit coupling, with no atom moved.", "Coordinates of k are in the reciprocal axes of the conventional cell.", "The remaining notes are on the crystal's structure and ground state.", "The gap in r²SCAN is typically 20 to 30% too narrow, by our tests."], "structure": {"cell": {"a": 3.241, "c": 24.816}, "sites": [["Mg", "3a", 0, 0, 0], ["Sc", "3a", 0, 0, 0.2125], ["Al", "3a", 0, 0, 0.4301], ["O", "3a", 0, 0, 0.0959], ["O", "3a", 0, 0, 0.355], ["O", "3a", 0, 0, 0.5046], ["O", "3a", 0, 0, 0.9203]], "relaxed_in": "r²SCAN", "starting_structure": "a calculated one from the Materials Project"}, "values": {"r²SCAN_gap_without_the_coupling_eV": 5.07, "r²SCAN_gap_with_the_coupling_eV": 5.07, "valence_top_at": "near k = (0.28, 0.28, 0)", "conduction_bottom_at": "zone-boundary point k = (0.5, 0, 0.5)", "valence_spin_splitting_meV": 9, "conduction_spin_splitting_meV": 0, "conduction_spin_splitting_coefficient_α_eV_Å": "under 0.05"}, "ground_state": {"method": "r²SCAN", "program": "dft", "energy_above_hull_meV_per_atom": 54, "magnetic_order": "none"}, "notes_on_the_results": {"notes": ["Without the coupling, neither edge is a threefold level that lies clear of the other bands, so no split-off energy is given.", "Spins at the valence edge: the band's two branches lie 8.9 meV apart. The edge is a valley away from the k-points at which time reversal makes them meet, so it has no linear coefficient.", "Spins at the conduction edge: the band's two branches lie within 1 meV of each other. Near the zone-boundary point k = (0.5, 0, 0.5) they have no splitting that is linear in k, or one with a coefficient under 0.05 eV Å."]}, "run_times": {"this_property": ["r²SCAN+SOC single point with band energies (7 atoms, 121 k-points, with a search for the band edges over many further k-points): 10 s on 16 vCPUs (AMD EPYC)."]}}